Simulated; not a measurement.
{"formula": "BaSeO3", "space_group": "P2_1/m", "property": "effective masses", "method": {"name": "r²SCAN without spin–orbit coupling or phonons, as the bare bands' conductivity masses, averaged over each edge's carriers at 300 K", "program": "The DFT code and BoltzTraP2 26.3.1", "known_error": "In our tests against HSE06 with spin–orbit coupling, r²SCAN's mean masses were 8% off for the electrons of 12 semiconductors and 13% off for the holes of nine, which were mostly too light."}, "notes": ["A carrier's mass is the harmonic mean over directions.", "The distance to the next band is the least at one k-point, among the states within 0.1 eV of the edge.", "Coordinates of k are in the reciprocal axes of the conventional cell.", "The remaining notes are on the crystal's structure and ground state.", "The gap in r²SCAN is typically 20 to 30% too narrow, by our tests."], "values": {"electron_mass_mₑ": 1.4, "electron_masses_by_direction_mₑ": {"at 5° from the normal to the bc plane": 1.1, "along b": 1.4, "at 5° from c": 2.2}, "electron_density_of_states_mass_mₑ": 2.2, "effective_density_of_conduction_states_at_300_K_per_cm3": 8.2e+19, "conduction_bottom_at": "near k = (0.5, 0.28, −0.5)", "distance_to_the_next_conduction_band_eV": 0.19, "hole_mass_mₑ": 2.3, "hole_masses_by_direction_mₑ": {"at 23° from a": 1.5, "at 23° from the normal to the ab plane": 2.0, "along b": 5.8}, "hole_density_of_states_mass_mₑ": 3.8, "effective_density_of_valence_states_at_300_K_per_cm3": 1.9e+20, "valence_top_at": "near k = (0.5, 0.28, −0.5)", "distance_to_the_next_valence_band_eV": 0.0}, "structure": {"cell": {"a": 4.709, "b": 5.66, "c": 6.865, "beta": 107.1}, "sites": [["Ba", "2e", 0.1567, 0.25, 0.2923], ["Se", "2e", 0.4321, 0.25, 0.8383], ["O", "2e", 0.8067, 0.25, 0.8812], ["O", "4f", 0.3236, 0.017, 0.677]], "relaxed_in": "r²SCAN", "starting_structure": "a calculated one from the Materials Project"}, "ground_state": {"method": "r²SCAN", "program": "dft", "energy_above_hull_meV_per_atom": 0, "magnetic_order": "none"}, "run_times": {"this_property": ["r²SCAN single point with band energies, 2 runs (10 atoms, 60 k-points): 8 s (bands at 2 k-points) and 18 s (bands at 98 k-points) on 4 vCPUs.", "r²SCAN single point with band energies, 4 runs (10 atoms, 60 k-points): from 12 s to 16 s (both of those: bands at 320 k-points) on 16 vCPUs (AMD EPYC), summing to 54 s.", "BoltzTraP2, band interpolation and Boltzmann transport (10 atoms, 4 bands, 589 irreducible k-points): 8 s on 4 vCPUs (AMD EPYC).", "Together these used 17 vCPU-minutes."]}}